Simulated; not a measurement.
{"formula": "LiOsO3", "space_group": "R-3c", "property": "surface energy and band edges", "of": {"face": "(0 0 0 1)", "terminations": ["LiO3, with Os at 1.09 Å beneath it as cut", "Os, with LiO3 at 1.09 Å beneath it as cut"]}, "method": {"name": "r²SCAN on a slab", "program": "dft"}, "notes": ["The cut breaks 13.3 Os–O (1.94 Å) bonds per nm², besides 26.6 Li–O (2.72 Å) contacts, for the two new faces together.", "The slab's two sides differ, so its energy and stress are their means, and any pair of numbers is in the order of the terminations.", "The slab is bare and stoichiometric. A learned potential (PET-OMat) chose its cut and starting positions, from which r²SCAN relaxed it, with its middle held.", "The values leave out spin–orbit coupling.", "The remaining notes are on the crystal's structure and ground state.", "A real form can lie above another if it is made at high pressure or temperature. DFT can also misrank two forms, as r²SCAN puts rutile above anatase, and hcp Co above bcc.", "With spin–orbit coupling a gap in r²SCAN is usually too narrow, so it needn't be nearer the real one than the gap without.", "The magnetic orders were compared without spin–orbit coupling, which is strong on Os, and can change which is lowest.", "r²SCAN can choose the wrong magnetic order, or give one to a crystal that really has none."], "caution": "The crystal's structure or ground state is in some doubt; see the notes after the results.", "values": {"mean_surface_energy_J_per_m2": null, "ionisation_energy_eV": null, "electron_affinity_eV": null}, "structure": {"cell": {"a": 5.1, "c": 13.145}, "sites": [["Li", "6a", 0, 0, 0.25], ["Os", "6b", 0, 0, 0], ["O", "18e", 0.3744, 0, 0.25]], "relaxed_in": "r²SCAN", "starting_structure": "a calculated one from the Materials Project", "slab": {"atoms": 50, "thickness_A": 21.9, "surface_cell": {"a": 5.1, "b": 5.1, "gamma": 120.0}}}, "ground_state": {"method": "r²SCAN", "program": "dft", "energy_above_hull_meV_per_atom": 7, "magnetic_order": "antiferromagnetic"}, "notes_on_the_results": {"notes": ["The slab, or the cell that it's set against, may not have kept the crystal's state of spins and orbitals, since the slab has under a quarter of that cell's gap. More than 3.5 Å below the face, neighbouring atoms move 0.5 Å against each other as the slab relaxes, so it may no longer be a piece of this crystal. So its figures are unreliable, and none is given as a value.", "The remaining notes are on the crystal's structure and ground state.", "The crystal lies 7 meV per atom above another structure of this formula, one from the Materials Project in space group R3c.", "Without a U, the gap in r²SCAN of a compound with moments on an open d shell can be several times too narrow."], "on_the_method": {"known_error": "None applies, since it gives no value."}}, "run_times": {"this_property": ["The learned potential PET-OMat, first guess at the structure, which DFT may not use (10 atoms): 7 s on 4 vCPUs (Intel Xeon).", "The learned potential PET-OMat, screening and relaxations of candidate slabs, 3 runs (at most 96 atoms): from 2.2 min (1 face) to 7.7 min (14 faces) on 16 vCPUs, summing to 12 min.", "r²SCAN single point, 27 runs (spin-polarised): from 13 s (20 atoms, 216 k-points) to 10 min (100 atoms, 77 k-points, cell with vacuum) on 16 vCPUs, summing to 72 min.", "r²SCAN single point, 3 runs (10 atoms, spin-polarised): from 22 s (360 k-points) to 23 s (324 k-points) on 4 vCPUs (AMD EPYC), summing to 68 s.", "r²SCAN relaxation in a fixed cell, 17 runs (spin-polarised, cell with vacuum): from 26 s (30 atoms, 25 k-points, 6 steps) to 14 min (100 atoms, 35 k-points, 11 steps) on 16 vCPUs, summing to 47 min.", "r²SCAN single point with band energies, 3 runs (spin-polarised, cell with vacuum): from 3.7 min (50 atoms, 121 k-points, bands at 38 k-points) to 7.0 min (100 atoms, 24 k-points, bands at 29 k-points) on 16 vCPUs, summing to 16 min.", "r²SCAN single point with band energies, 2 runs (10 atoms, bands at 1 k-point, spin-polarised): 5 s (4×4×4 k-mesh) and 8 s (6×6×6 k-mesh) on 4 vCPUs (AMD EPYC).", "HSE06 single point with band energies (10 atoms, 4×4×4 k-mesh, bands at 7 k-points, spin-polarised): 21 s on 16 vCPUs (AMD EPYC).", "Together these used 39 vCPU-hours.", "These runs were for 7 cuts of its faces together."]}}